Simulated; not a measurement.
{"formula": "Co2Ni5Pt5", "space_group": "C2/m", "property": "magnetic ground state among collinear orders", "method": {"name": "r²SCAN", "program": "dft", "known_error": "On metals of V to Ni other than oxides and halides in our tests, it told rightly whether a magnet has a net moment or is an antiferromagnet in 82 of 96, made strong magnets' net moments 14% too large on average, and gave moments to 13 of 22 that have no magnetic order. Its competing phases and elements may have used any of our builds. Put on one zero, their energies agreed within 0.13 meV per atom in nine of ten, but about one magnetic run in fifty ended in another state."}, "notes": ["The moments are spins alone, and a site's is that within a sphere whose radius is about 0.4 of its atom's shortest bond.", "A label such as Ni1 counts that element's sites, in the structure's order.", "The values with spin–orbit coupling rest on a further run, with no atom moved and the spins started along c. All the others leave it out.", "Moments that are too large can reverse the polarisation's sign, as they do in iron.", "r²SCAN puts the magnetic metals Cr, Fe and Co too low in energy beside many of their compounds, so one that has been made can seem unstable, most of all where that element is among its competing phases.", "In our tests r²SCAN made most magnetic metals' net moments too large, a few by over half. A weak moment can be several times too large, and even a large one may not be real."], "caution": "Some of these results are doubtful; see the notes after them.", "structure": {"cell": {"a": 11.293, "b": 3.654, "c": 8.352, "beta": 117.14}, "sites": [["Co", "4i", 0.3278, 0, 0.0022], ["Ni", "2a", 0, 0, 0], ["Ni", "4i", 0.0872, 0, 0.7605], ["Ni", "4i", 0.1674, 0, 0.4984], ["Pt", "2d", 0, 0.5, 0.5], ["Pt", "4i", 0.2503, 0, 0.2441], ["Pt", "4i", 0.4246, 0, 0.7588]], "relaxed_in": "r²SCAN", "starting_structure": "a calculated one from the Alexandria database"}, "values": {"magnetic_order": "ferromagnetic", "kind_of_order_is_decided_in_this_method": true, "net_moment_μB_per_formula_unit": 10.12, "magnetisation_T": 0.77, "site_moments_μB": {"Co": 2.18, "Ni1": 0.91, "Ni2": 0.92, "Ni3": 0.87, "Pt1": 0.35, "Pt2": 0.41, "Pt3": 0.39}, "spin_polarisation_at_fermi_level_percent": -66, "with_spin_orbit": {"sizes_of_spin_moments_μB": {"Co": 2.16, "Ni": 0.87, "Pt": 0.37}, "net_spin_moment_μB_per_formula_unit": 9.85}, "without_it_on_the_same_k_points": {"sizes_of_spin_moments_μB": {"Co": 2.17, "Ni": 0.89, "Pt": 0.38}, "net_spin_moment_μB_per_formula_unit": 9.99}, "list_of_orders": [{"order": "parallel spins", "energy_meV_per_magnetic_atom": 0}, {"order": "spins opposed in none of the Co–Co pairs at 2.52 Å, none of the Ni3–Ni3 pairs at 2.60 Å and half of the Ni2–Ni3 pairs at 2.70 Å", "energy_meV_per_magnetic_atom": 43}, {"order": "spins opposed in none of the Co–Co pairs at 2.52 Å, all of the Ni3–Ni3 pairs at 2.60 Å and none of the Ni2–Ni3 pairs at 2.70 Å", "energy_meV_per_magnetic_atom": 47}, {"order": "spins opposed in all of the Co–Co pairs at 2.52 Å, none of the Ni3–Ni3 pairs at 2.60 Å and none of the Ni2–Ni3 pairs at 2.70 Å", "energy_meV_per_magnetic_atom": 101}]}, "ground_state": {"method": "r²SCAN", "program": "dft", "energy_above_hull_meV_per_atom": 19}, "notes_on_the_results": {"notes": ["By their coarse meshes of k-points, the list's energies can be several meV off.", "The polarisation is averaged over about 0.1 eV, and is negative since it favours the minority spin.", "This is the lowest state found from 38 collinear starts. The list's distances and energies, per Co or Ni atom, are from rougher runs with fewer k-points, on the structure relaxed from parallel spins. With the two compared states relaxed and with the full k-points, the best other state lies 42 meV per Co or Ni atom higher. The list leaves out further states, from +110 up."]}}